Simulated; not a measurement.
{"formula": "PbSbF7", "space_group": "P-1", "property": "lattice thermal conductivity", "of": {"temperature_K": 600}, "method": {"name": "the phonons' Boltzmann equation with three-phonon, four-phonon and isotope scattering, and wave-like tunnelling between branches, on forces from r²SCAN+rVV10", "program": "The DFT code, phono3py 4.13 and FourPhonon 1.3, with our own scripts for the force constants", "known_error": "In our tests near 300 K, some in PBEsol, crystals that were too anharmonic for this method or had imaginary modes came out at 0.3 to 4 times the measured value."}, "notes": ["The crystal is taken as perfectly ordered, and any mixing of its elements on one kind of site, as in a solid solution, would usually lower the conductivity, and greatly if their masses differ widely.", "Wavevectors q are in the reciprocal axes of the conventional cell.", "The vibrations are calculated without spin–orbit coupling, which can shift them with such heavy atoms.", "The remaining notes are on the crystal's structure and ground state.", "Without spin–orbit coupling, the gap in r²SCAN+rVV10 of a halide of Tl or Pb is typically about 10% too narrow."], "caution": "Some of these results are doubtful; see the notes after them.", "structure": {"cell": {"a": 4.682, "b": 7.351, "c": 7.562, "alpha": 106.57, "beta": 102.34, "gamma": 90.37}, "sites": [["Pb", "2i", 0.1668, 0.3529, 0.295], ["Sb", "2i", 0.352, 0.1832, 0.7824], ["F", "2i", 0.049, 0.0551, 0.8398], ["F", "2i", 0.1124, 0.1857, 0.5456], ["F", "2i", 0.2093, 0.4188, 0.8987], ["F", "2i", 0.2809, 0.5641, 0.5916], ["F", "2i", 0.3458, 0.6858, 0.2743], ["F", "2i", 0.4126, 0.8016, 0.976], ["F", "2i", 0.4838, 0.9458, 0.6688]], "relaxed_in": "r²SCAN+rVV10", "starting_structure": "a calculated one from the Materials Project"}, "values": {"conductivity_W_per_m_K": null}, "ground_state": {"method": "r²SCAN+rVV10", "program": "dft", "energy_above_hull_meV_per_atom": 0, "magnetic_order": "none"}, "notes_on_the_results": {"notes": ["The conductivity isn't settled, since at 600 K the calculated widths of its phonons are on average 16.7% of their frequencies, counting none as over 100%, and we trust this perturbation theory only up to 8%. Without four-phonon scattering, whose calculated rates are unsure once they are so high, the mean width would be 9.5%. The fitted force constants give no imaginary phonon.", "Much of the heat would pass by tunnelling between modes, which this method overestimates in a crystal of weakly bound layers, chains or molecules. The solution itself came to 0.59 W/(m K), as a mean over directions. That and the figures below may be far off, and count as no values. In our tests, crystals that were too anharmonic mostly came out at 0.4 to 0.9 times their measured conductivities, but CuI at 4 times. The force constants were fitted to the forces in 142 randomly displaced supercells, with Born charges found by perturbation theory with r²SCAN.", "By direction, the solution came to 0.75 W/(m K) along a, 0.52 along b and 0.51 along c, and its principal values are 0.49, 0.52 and 0.75. The lowest lies 23° from the normal to a and b. The lowest isn't settled, since much of it is tunnelling between modes, which this method overestimates across weakly bound layers or chains. The middle principal value, 0.52, may be too high, since 72% of it is tunnelling between modes, which this method overestimates across weakly bound chains or molecules.", "The heat capacity is 2.91 MJ/(m³ K). In displacements as large as classical thermal motion's, the cubic forces are 23% of the harmonic ones. The strongest bonds set that figure, which says little of a loosely held atom. Over all the modes, most of which carry little heat, the phonons' widths are on average 16.7% of their frequencies, and would be 9.5% without four-phonon scattering. Four-phonon collisions make 34% of the scattering of those that carry the heat.", "Half of the heat is carried by phonons below 42 cm⁻¹, and nine tenths below 331, in a spectrum that reaches 693 and whose widest gap runs from 369 to 544. Half is carried by free paths of over 0.71 nm, in modes that hold 2.2% of the heat capacity. Half is carried by phonons that are faster than 1.4 km/s, and half by those that live longer than 0.59 ps. These medians follow whichever modes still carry the heat, so more scattering can raise them.", "By frequency, in steps of 100 cm⁻¹ from zero, the shares of the heat are 72, 9, 7, 3, 0, 2 and 6%. By branch, counted from the lowest at each wavevector, the first 6 carry 19, 18, 16, 3, 3 and 4%, and the other 48 together 38%.", "These are the 8 modes with the largest shares of the heat on this mesh of 441 wavevectors, each with its number of equivalent wavevectors, its frequency, speed and lifetime, and their joint share: branch 3 at q = (0, 1/7, 0), ×2, 21 cm⁻¹, 3.2 km/s, 4.0 ps, 3.1%; branch 3 at q = (0, 0, 1/7), ×2, 20 cm⁻¹, 2.9 km/s, 4.1 ps, 2.5%; branch 1 at q = (0, 1/7, 0), ×2, 11 cm⁻¹, 2.0 km/s, 7.2 ps, 2.1%; branch 3 at q = (0, 1/7, −1/7), ×2, 28 cm⁻¹, 3.3 km/s, 2.1 ps, 1.8%; branch 3 at q = (1/9, 0, 0), ×2, 28 cm⁻¹, 3.2 km/s, 1.4 ps, 1.4%; branch 2 at q = (0, 0, 1/7), ×2, 11 cm⁻¹, 1.9 km/s, 5.2 ps, 1.4%; branch 2 at q = (0, 1/7, −1/7), ×2, 13 cm⁻¹, 1.6 km/s, 6.7 ps, 1.4%; branch 1 at q = (0, 0, 1/7), ×2, 11 cm⁻¹, 1.6 km/s, 6.0 ps, 1.2%. The modes nearest Γ also stand for the longer waves that the mesh misses, so their shares, and those of the lowest frequencies, depend on the mesh. The four-phonon rates are sampled at random, so the lifetime and share of a mode that is scattered mostly that way can be far off.", "It would be 22% higher without four-phonon scattering, the same with one isotope of each element, and 1% lower by relaxation times, which treat every collision as resisting the flow. Tunnelling between modes gives 71% of it, or 0.41 W/(m K), which is left out of the shares of the heat above. Our own correction for the longest sound waves, which phono3py's mesh samples poorly, gives 3% of the conductivity. In grains of 100 nm, whose walls scatter every phonon, it is 0.58 W/(m K), or 98% as much. That includes 0.41 W/(m K) of tunnelling, which was calculated again with the walls' scattering added to the modes' widths. Of the heat in those grains, tunnelling aside, half is carried below 45 cm⁻¹ and nine tenths below 342, and the lowest three branches carry 51%. Tunnelling isn't calculated again for the mean values without four-phonon scattering and with one isotope of each element, but is held at 0.41 W/(m K).", "By the fitted force constants, the lowest optical mode at Γ is 34 cm⁻¹, moving the atoms mostly along a, with 53% of its kinetic energy on Pb, 26% on F and 21% on Sb; and the lowest mode of the waves that double the cell, at q = (0, 0, 1/2), is 24 cm⁻¹, moving the atoms mostly along a, with 90% of its kinetic energy on Pb. Under 40 cm⁻¹ the fit can be off by tens of cm⁻¹, and can hide a weak instability. A mode can be low because its atoms are heavy, so these shares needn't show which atom is held most loosely.", "At 600 K its phonons are strongly damped. Heat then also shifts their frequencies, which is left out, and can change the value by a third or more.", "A separate calculation of its harmonic spectrum, by frozen waves, found no imaginary mode at its own wavevectors."]}, "run_times": {"this_property": ["Drawing of randomly displaced supercells: 3 s on 4 vCPUs (AMD EPYC).", "r²SCAN+rVV10 single point, 130 runs: from 7 s (54 atoms, 2×2×2 k-mesh) to 24 s (90 atoms, 2×2×2 k-mesh) on 16 vCPUs, summing to 25 min.", "r²SCAN+rVV10 single point, 16 runs: from 17 s to 20 s (both of those: 54 atoms, 4 k-points) on 4 vCPUs (AMD EPYC), summing to 5.0 min.", "r²SCAN DFPT permittivity and Born charges with their ground state (18 atoms, 45 k-points, further k-points of its own for the field's response): 16 s on 16 vCPUs (AMD EPYC).", "phono3py and FourPhonon, phonon Boltzmann transport with three-phonon scattering and randomly sampled four-phonon processes, after a fit of force constants to given forces (18 atoms, 441 three-phonon q-points): 20 min on 16 vCPUs (AMD EPYC).", "Together these used 12 vCPU-hours."]}}